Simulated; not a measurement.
{"formula": "BSe", "space_group": "P-3m1", "property": "one free layer's structure and bands, and the energy to peel it off the crystal", "method": {"name": "r²SCAN+rVV10, with HSE06 for the gap that is marked so", "program": "dft", "known_error": "In our tests its exfoliation energies lay within the wide scatter of measurements for three crystals and 35% under the one measurement for a fourth, the gaps of 11 monolayers were on average a fifth narrower than tunnelling spectra give on a substrate (which itself narrows them), and the ionisation energies of three dichalcogenides were within 0.15 eV of the usual values on a substrate, so that with the narrow gaps their affinities came out 0.4 to 0.6 eV too large, while wide-gap BN's ionisation energy was 1.5 eV too small. Those tests were all without HSE06."}, "notes": ["Here k is in the reciprocal vectors of the layer's cell.", "The layer's values leave out spin–orbit coupling.", "The shortest contact between the crystal's layers is Se–Se.", "The layer was relaxed with about 14 Å of vacuum between its images, keeping its symmetry, and wasn't tested for distortions or unstable vibrations. Its cell is converged to about 0.3% by its stress, with any steps made between relaxations in fixed cells.", "The space group and the ground state are the bulk crystal's, as are the sizes of the errors in the later notes, though their warnings about the method hold for the layer too.", "The remaining notes are on the crystal's structure and ground state.", "The gap in r²SCAN+rVV10 is typically 20 to 30% too narrow, by our tests."], "caution": "Some of these results are doubtful; see the notes after them.", "structure": {"free_layer": {"layer_group_in_its_standard_setting": "p-3m1", "cell": {"a": 3.256, "b": 3.256, "gamma": 120.0}, "columns": ["element", "x", "y", "height_Å"], "atoms": [["B", 0.0, 0.0, -0.841], ["B", 0.0, 0.0, 0.841], ["Se", 0.3333, 0.6667, -1.76], ["Se", 0.6667, 0.3333, 1.76]], "relaxed_in": "r²SCAN+rVV10"}, "bulk_crystal": {"cell": {"a": 3.256, "c": 7.17}, "sites": [["B", "2c", 0, 0, 0.1172], ["Se", "2d", "1/3", "2/3", 0.2454]], "relaxed_in": "r²SCAN+rVV10", "starting_structure": "a calculated one from the Alexandria database"}}, "values": {"exfoliation_energy_meV_per_Å2": 16.3, "exfoliation_energy_meV_per_atom": 37, "exfoliation_energy_from_a_better_stacking_meV_per_Å2": 17.7, "layer_band_gap_eV": 3.24, "layer_gap_is_direct": false, "layer_least_direct_gap_eV": 3.65, "layer_valence_top_at": "a point near k = (0.05, 0.03)", "layer_conduction_bottom_at": "M", "layer_band_gap_hse06_eV": 3.86, "layer_ionisation_energy_eV": 5.91, "layer_electron_affinity_eV": 2.67, "layer_magnetic_order": "none", "layer_thickness_between_outermost_nuclei_Å": 3.52, "layer_strain_when_freed_percent": 0.0, "layer_spacing_in_the_crystal_Å": 7.17, "shortest_contact_between_layers_Å": 4.11}, "ground_state": {"method": "r²SCAN+rVV10", "program": "dft", "energy_above_hull_meV_per_atom": 15, "magnetic_order": "none"}, "notes_on_the_results": {"notes": ["By an estimate from runs of rigid layers, the crystal would gain 1.4 meV/Å² by sliding its layers to another stacking.", "Where the edges lie is less sure than the gap, since other valleys may come close.", "In HSE06, by the DFT code, at the same positions and without spin–orbit coupling, the layer's gap is 3.86 eV, indirect by 0.46 eV. The crystal's gap in HSE06 is 2.74 eV.", "The remaining notes are on the crystal's structure and ground state.", "The crystal's relaxation began in space group C2/m with 4 atoms in the primitive cell, and ended within 0.03 Å of the higher symmetry of space group P-3m1.", "The crystal lies 15 meV per atom above another structure of this formula, one from our own calculations in space group C2/m."]}, "run_times": {"this_property": ["r²SCAN+rVV10 single point, 7 runs (4 atoms): from 5 s to 7 s (both of those: 196 k-points) on 4 vCPUs (AMD EPYC), summing to 41 s.", "r²SCAN+rVV10 relaxation in a fixed cell, 2 runs (4 atoms, 49 k-points, cell with vacuum, 3 steps): 6 to 7 s each on 4 vCPUs (AMD EPYC).", "r²SCAN+rVV10 single point with band energies, 2 runs (4 atoms, 49 k-points, cell with vacuum): 7 s (bands at 61 k-points) and 9 s (bands at 72 k-points) on 4 vCPUs (AMD EPYC).", "HSE06 single point with band energies, 2 runs (4 atoms): 7 s (36 k-points, bands at 3 k-points, cell with vacuum) and 12 s (144 k-points, bands at 6 k-points) on 16 vCPUs (AMD EPYC).", "Together these used 9.7 vCPU-minutes."]}}